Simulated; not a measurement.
{"formula": "Mg3N2", "space_group": "Ia-3", "property": "point defect", "of": {"defect": "C on N's site", "site": ["N", "8a", 0, 0, 0]}, "method": {"name": "r²SCAN supercell at one k-point, searched from several starting structures in PBEsol, corrected for its size, and set against HSE06's band edges", "program": "VASP 6.6.1, with our DFT code for the band edges and the permittivity, and pydefect 0.10.1 for the correction", "known_error": "Twenty-four acceptors' levels were 0.26 eV from measured ones on average, and mostly too deep; formation energies were 0.5 eV off for Schottky and Frenkel pairs, nearly all in halides, and a like calculation of neutral oxygen vacancies was 0.8 eV off."}, "notes": ["Aligned by the mean electrostatic potential, HSE06's valence-band top lies 0.60 eV below r²SCAN's, and its conduction-band bottom 0.06 eV below r²SCAN's, whose gap is 2.21 eV with the supercell's settings. Unless it is said below, a deep level stays put while those edges move, so its depth changes by that edge's shift.", "N₂ is taken as no richer than at 1000 K and 1 bar, and all else is at 0 K.", "The remaining notes are on the crystal's structure and ground state.", "The gap in r²SCAN is typically 20 to 30% too narrow, by our tests."], "caution": "Some of these results are doubtful; see the notes after them.", "structure": {"cell": {"a": 9.932}, "sites": [["Mg", "48e", 0.0978, 0.139, 0.6323], ["N", "8a", 0, 0, 0], ["N", "24d", 0.2808, 0, 0.25]], "relaxed_in": "r²SCAN", "starting_structure": "a calculated one from the Materials Project"}, "values": {"host_band_gap_eV": 2.75, "stable_charges": [2, 1, 0, -1], "transition_levels": [{"charges": "+2/+1", "above_valence_band_eV": 0.25, "below_conduction_band_eV": 2.5}, {"charges": "+1/0", "above_valence_band_eV": 1.0, "below_conduction_band_eV": 1.75}, {"charges": "0/-1", "above_valence_band_eV": 1.78, "below_conduction_band_eV": 0.97}], "formation_energy_with_fermi_level_at_valence_band_top_eV": {"+3": 0.87, "+2": 0.62, "+1": 0.88, "0": 1.88, "-1": 3.66}, "formation_energy_with_fermi_level_in_mid_gap_eV": 1.88, "growth_for_these_energies": {"favours_the_defect": "most", "chemical_potentials_from_elements_at_0_K_eV": {"C": 0.0, "N": -2.31}, "in_equilibrium_with": ["elemental C", "elemental Mg"]}, "unpaired_electrons": {"+2": 3, "+1": 2, "0": 1, "-1": 0}, "capture_of_a_carrier": {"charge_before": -1, "captures": "hole", "zero_phonon_line_eV": 1.78, "relaxation_energy_eV": 0.64, "mean_phonon_energy_meV": 52, "huang_rhys_factor": 12.2, "classical_barrier_to_nonradiative_capture_eV": 0.51, "emission_peak_if_radiative_eV": 1.14, "emission_width_at_300_K_eV": 0.49}}, "ground_state": {"method": "r²SCAN", "program": "our DFT code", "energy_above_hull_meV_per_atom": 0, "magnetic_order": "none"}, "notes_on_the_results": {"notes": ["Charges from +3 to −1 were calculated, in a supercell of 80 atoms whose images lie 9.9 Å apart. There, at one mean-value k-point, away from Γ, VASP relaxed 17 defect structures with PBEsol, and then, with r²SCAN, the best at each charge that the defect held. A relaxation stops, often at its first step in the second functional, once it is predicted to gain under 4 meV more in the first or 8 meV in the second, and that gain is counted. One that runs out of steps may have up to 50 meV left. The size correction (after Kumagai and Oba) uses a static permittivity of 9.7. Of two sites it is on the one that is lowest at a charge of −1, by 0.08 eV in PBEsol. Its other charges were started only there, and on another site its levels may differ.", "At a charge of −1, it has 6 Mg at 2.14 Å, where N had 6 Mg at 2.14 Å. At a charge of 0, with one unpaired electron and 56% of the atoms' spin on one C, it has 6 Mg at 2.20 Å, where N had 6 Mg at 2.14 Å. At a charge of +1, with two unpaired electrons and 51% of the atoms' spin on one C, it has 6 Mg at 2.25 Å, where N had 6 Mg at 2.14 Å. At a charge of +2, with three unpaired electrons and 49% of the atoms' spin on one C, it has 6 Mg at 2.32 Å, where N had 6 Mg at 2.14 Å.", "At a charge of −1 the defect can capture a hole from the valence-band top, which frees 1.78 eV. The atoms then move, by 1.1 amu^½ Å in mass-weighted distance, and give 0.64 eV to phonons, so the emission peaks at 1.14 eV. Of that relaxation, 0.19 eV is the correction for the cell's size, mostly for the ions' polarisation beyond it. The motion and its forces are only those within the cell. By the forces that set off that motion, the phonons' mean energy is 52 meV, and so the Huang–Rhys factor is 12. That makes the band 0.43 eV wide at half its height in the cold, and 0.49 eV at 300 K. The two states' parabolas cross 0.51 eV up, which is the classical barrier to capture without light. Any error in HSE06's gap passes into these energies. Stiff modes rule the phonons' mean energy, so the Huang–Rhys factor is a lower bound. In our tests in GaN, this method's emission peaks were 0.15 to 0.9 eV too low.", "That near the valence-band top, and at so high a charge, (+2/+1) may not lie in the gap at all, given the error of the correction for the cell's size.", "At a charge of +3, where it isn't stable, the last carriers may be the band's own, which only so small a cell holds near the defect. The size correction reaches 1.9 eV, so the energy at a charge of +3 is less sure. The level (+2/+1) lies inside r²SCAN's own valence band, and would leave the gap if it moved with that edge to HSE06's. Each charge's spin was chosen in PBEsol, at a k-point that splits degenerate levels, so a higher one may be the true one. Only the nearest neighbours are listed, so longer bonds may be left out. HSE06 often makes so wide a gap too narrow, by a few tenths of an eV or, in the widest, by over 2 eV, so levels may lie further from one edge or both than is given, and one just inside the true gap may be missed. The edges' error also passes into the formation energies of charged states, and of those with a shallow or localised carrier."]}, "run_times": {"this_property": ["Our DFT code, r²SCAN single point (40 atoms, 3×3×3 k-mesh): 6 s on 4 vCPUs (Intel Xeon).", "Our DFT code, HSE06 single point with band energies (40 atoms, 3×3×3 k-mesh, bands at 1 k-point): 51 s on 16 vCPUs (AMD EPYC).", "Our DFT code, r²SCAN single point with band energies (40 atoms, 32 k-points, bands at 4 k-points): 11 s on 4 vCPUs (Intel Xeon).", "Our DFT code, r²SCAN DFPT Γ-point phonons, permittivity and Born charges with their ground state (40 atoms, 32 k-points, 32-point k-mesh for the density and further k-points of its own for the field's response): 98 s on 16 vCPUs (AMD EPYC).", "pydefect, finite-size charge corrections, 20 runs: 2 to 3 s each on 4 vCPUs, summing to 44 s.", "Its runs, timed or not, include those on the perfect crystal, and any on an element, but not those behind its hull of competing phases."]}}